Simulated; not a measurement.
{"formula": "Na2Mg2Fe2(SO4)3(SeO4)3", "space_group": "R3", "property": "relaxed structure and formation energy", "method": {"name": "r²SCAN+U (U = 2.5 eV on Fe)", "program": "dft", "known_error": "On oxides and halides with a U in our tests, it missed measured formation enthalpies by 0.03 eV per atom and volumes by 1% on average. Its competing phases and elements may have used any of our builds. Put on one zero, their energies agreed within 0.13 meV per atom in nine of ten, but about one magnetic run in fifty ended in another state."}, "notes": ["A learned potential took the relaxation's first steps, and DFT finished it. No distortion of lower symmetry was looked for, except any that an order of spins or orbitals brings, so the crystal may be unstable against one.", "The hull is built from a list of measured and predicted phases of these elements, in the same method. Most of those were relaxed by a learned potential and then loosely by DFT, which in a few left the potential's cell as it was.", "The energies of the metals with a U, and of O₂, F₂ and Cl₂, each have a shift that is fitted to measured formation enthalpies.", "A label such as Na1 counts that element's sites, in the structure's order.", "Our list of phases has no other structure of this formula, so none was compared.", "The relaxed crystal is itself among the listed phases, one from the Materials Project.", "In our tests on oxides, the gap in r²SCAN with a U missed measured ones by 0.5 eV on average, and was about as often too wide as too narrow.", "r²SCAN+U can choose the wrong magnetic order, or give one to a crystal that really has none."], "structure": {"cell": {"a": 8.654, "c": 22.339}, "sites": [["Na", "3a", 0, 0, 0.0007], ["Na", "3a", 0, 0, 0.4967], ["Mg", "3a", 0, 0, 0.1482], ["Mg", "3a", 0, 0, 0.8573], ["Fe", "3a", 0, 0, 0.3489], ["Fe", "3a", 0, 0, 0.6412], ["Se", "9b", 0.0424, 0.667, 0.4154], ["S", "9b", 0.0027, 0.2944, 0.2491], ["O", "9b", -0.0007, 0.8062, 0.6856], ["O", "9b", 0.0102, 0.2022, 0.3042], ["O", "9b", 0.0212, 0.2088, 0.1957], ["O", "9b", 0.0374, 0.2043, 0.9168], ["O", "9b", 0.1549, 0.4817, 0.2496], ["O", "9b", 0.1733, 0.6924, 0.0767], ["O", "9b", 0.1725, 0.7262, 0.4734], ["O", "9b", 0.1981, 0.7326, 0.7526]], "relaxed_in": "r²SCAN+U (U = 2.5 eV on Fe)", "before_relaxation": {"source": "a calculated one from the Materials Project", "space_group": "R3", "cell": {"a": 8.755, "c": 22.771}, "sites": [["Na", "3a", 0, 0, 0], ["Na", "3a", 0, 0, 0.4985], ["Mg", "3a", 0, 0, 0.1499], ["Mg", "3a", 0, 0, 0.8565], ["Fe", "3a", 0, 0, 0.3482], ["Fe", "3a", 0, 0, 0.6419], ["Se", "9b", 0.043, 0.6673, 0.415], ["S", "9b", 0.0043, 0.2946, 0.2495], ["O", "9b", 0.0056, 0.8073, 0.6847], ["O", "9b", 0.0066, 0.202, 0.3045], ["O", "9b", 0.0349, 0.2144, 0.1977], ["O", "9b", 0.0421, 0.2089, 0.9144], ["O", "9b", 0.1514, 0.4835, 0.2518], ["O", "9b", 0.1729, 0.6877, 0.0762], ["O", "9b", 0.1753, 0.7281, 0.4724], ["O", "9b", 0.1979, 0.7306, 0.7535]]}}, "values": {"formation_energy_eV_per_atom": -1.63, "energy_above_hull_meV_per_atom": 5, "band_gap_eV": 2.54, "gap_is_direct": false, "least_direct_gap_eV": 2.58, "density_g_per_cm3": 3.17, "volume_Å3_per_atom": 13.41, "magnetic_order": "ferrimagnetic", "kind_of_order_is_decided_in_this_method": true, "net_moment_μB_per_formula_unit": 0.0, "dimensions_of_bonding": 3, "is_polar": true, "nearest_neighbours_Å": {"S–O": 1.45, "Se–O": 1.62, "Fe–O": 1.95, "Mg–O": 2.02, "Na–O": 2.45}, "neighbours": {"Na1 and Na2": "6 O at 2.45 to 2.49 Å", "Mg1": "6 O (3 at 2.02 and 3 at 2.07 Å) [MgO₆ octahedron, angles 80 to 100°]", "Mg2": "6 O (3 at 2.05 and 3 at 2.10 Å) [MgO₆ octahedron, angles 84 to 94°]", "Fe1 and Fe2": "6 O at 1.95 to 2.04 Å [FeO₆ octahedron, angles 80 to 97°]", "Se": "4 O at 1.62 to 1.65 Å [SeO₄ tetrahedron, angles 105 to 115°]", "S": "4 O (1 at 1.45, 1 at 1.47 and 2 at 1.49 Å)", "O1": "1 Se at 1.64 Å and 1 Fe at 1.95 Å (Se–O–Fe 152°)", "O2": "1 S at 1.49 Å and 1 Fe at 1.98 Å (S–O–Fe 154°)", "O3": "1 S at 1.45 Å and 1 Mg at 2.02 Å", "O4": "1 S at 1.47 Å, 1 Mg at 2.10 Å and 1 Na at 2.48 Å", "O5": "1 S at 1.49 Å, 1 Fe at 2.04 Å (S–O–Fe 140°) and 1 Na at 2.49 Å", "O6": "1 Se at 1.65 Å, 1 Fe at 2.04 Å (Se–O–Fe 136°) and 1 Na at 2.45 Å", "O7": "1 Se at 1.62 Å and 1 Mg at 2.05 Å", "O8": "1 Se at 1.63 Å, 1 Mg at 2.07 Å and 1 Na at 2.45 Å"}, "shortest_distances_of_other_pairs_Å": {"Na–Mg": 3.2, "Na–Fe": 3.23}, "lowest_mixture_of_other_formulas": [{"formula": "NaMgFe(SO4)3", "space_group": "R-3", "share_of_atoms": 0.5, "formation_energy_eV_per_atom": -1.915, "structure_is_from": "the Materials Project"}, {"formula": "NaFe(SeO4)2", "space_group": "C2/m", "share_of_atoms": 0.333, "formation_energy_eV_per_atom": -1.2, "structure_is_from": "the Materials Project"}, {"formula": "MgSeO4", "space_group": "Cmcm", "share_of_atoms": 0.167, "formation_energy_eV_per_atom": -1.665, "structure_is_from": "the Materials Project"}], "energy_above_that_mixture_meV_per_atom": 5}, "notes_on_the_results": {"notes": ["Through its 6 O, Na1 shares faces with 2 Mg, and corners with 3 Se and 3 S. Through its 6 O, Na2 shares faces with 2 Fe, and corners with 3 Se and 3 S. Through its 6 O, each Mg shares a face with 1 Na, and corners with 3 Se and 3 S. Through its 6 O, each Fe shares a face with 1 Na, and corners with 3 Se and 3 S. Through its 4 O, Se shares corners with 2 Na, 2 Mg and 2 Fe. Through its 4 O, S shares corners with 2 Na, 2 Mg and 2 Fe.", "The formation energy is relative to bcc Na, hcp Mg, Fe's fitted energy, trigonal Se, orthorhombic S₈ and O₂'s fitted energy.", "Its opposed Fe moments are equal, as in an antiferromagnet, and it counts as ferrimagnetic only because no symmetry relates their sites.", "Occupations of the d shells' natural orbitals, out of 1 for each spin, with U = 2.5 eV on Fe: Fe1, majority 0.99 × 5 and minority 0.21 × 2, 0.10 × 2, 0.08; Fe2, majority 0.99 × 5 and minority 0.21 × 2, 0.11 × 2, 0.08.", "The band gap runs from the top of the valence bands at the zone-boundary point k = (0, 0, 1.5) in the spin of the positive moments to the bottom of the conduction bands at the zone-boundary point k = (0, 0, 1.5) in the other. The least direct gap within one spin lies at the zone-boundary point k = (0, 0, 1.5). Here k is in the reciprocal axes of the conventional cell."]}, "run_times": {"relaxation_and_ground_state": ["The learned potential PET-OMat, first guess at the structure, which DFT may not use (36 atoms): 11 s on 4 vCPUs (AMD EPYC).", "r²SCAN+U single point, 3 runs (36 atoms, spin-polarised): from 39 s (25 k-points) to 2.0 min (32 k-points, light settings) on 4 vCPUs, summing to 3.4 min.", "r²SCAN+U single point, 8 runs (spin-polarised): from 10 s (36 atoms, 25 k-points, light settings) to 60 s (72 atoms, 49 k-points) on 16 vCPUs, summing to 4.6 min.", "r²SCAN+U single point, 3 runs (spin-polarised): from 4 s (72 atoms, 16 k-points, light settings) to 4 s (36 atoms, 98 k-points) on one H100 GPU, summing to 12 s.", "r²SCAN+U relaxation (36 atoms, 25 k-points, spin-polarised, 6 steps): 6 s on one H100 GPU.", "r²SCAN+U single point (36 atoms, 25 k-points, light settings): 59 s on 4 vCPUs (Intel Xeon).", "r²SCAN+U single point with band energies (36 atoms, 98 k-points, bands at 43 k-points, spin-polarised): 5 s on one H100 GPU.", "r²SCAN+U single point with band energies (36 atoms, 98 k-points, bands at 34 k-points, spin-polarised): 2.1 min on 16 vCPUs (Intel Xeon).", "Together these used 2.1 vCPU-hours and 23 s of an H100."]}}